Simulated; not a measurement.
{"formula": "SiSe2", "space_group": "Ibam", "property": "the gap in a hybrid made for molecules, with unscreened exchange at long range", "method": {"name": "a long-range corrected hybrid, starting from the crystal as relaxed in r²SCAN+rVV10", "program": "dft", "settings": {"hybrid": "CAM-B3LYP"}, "run_in": "CAM-B3LYP", "as_run": ["The DFT code calculated the crystal as relaxed in r²SCAN+rVV10, with no atom moved, in CAM-B3LYP, which has 19% exact exchange at short range and 65% at long range, with parameters fitted to molecules."], "in_general": "CAM-B3LYP (Yanai et al., 2004) and LC-ωPBE (Vydrov and Scuseria, 2006) lack a crystal's screening. Spin–orbit coupling and zero-point motion are left out. Allowing for those, in our tests CAM-B3LYP's gaps were 1 to 3 eV too wide in semiconductors and main-group oxides, and LC-ωPBE's 4 to 5, reaching 5 and 7 with partly filled d shells. CAM-B3LYP was within about 1 eV in alkali halides and alkaline-earth fluorides. The DFT code gives the levels and the moments. Our own scripts find the band edges, taking levels between the k-mesh's points from a like hybrid of shorter range."}, "notes": ["The DFT code calculated the crystal as relaxed in r²SCAN+rVV10, with no atom moved, in CAM-B3LYP, which has 19% exact exchange at short range and 65% at long range, with parameters fitted to molecules."], "structure": {"cell": {"a": 5.999, "b": 9.57, "c": 5.849}, "sites": [["Si", "4a", 0, 0, 0.25], ["Se", "8j", 0.2146, 0.1244, 0]], "relaxed_in": "r²SCAN+rVV10", "starting_structure": "a measured one from the Crystallography Open Database"}, "values": {"band_gap_by_CAM-B3LYP_in_eV": 5.43}, "notes_on_the_results": {"notes": ["Band gap (CAM-B3LYP): 5.43 eV, indirect, from a point near k = (0.6, 0, 0) to the zone-boundary point k = (0, 1, 0). The least direct gap is 5.67 eV, at the zone-boundary point k = (0, 1, 0). r²SCAN+rVV10's own gap is 2.01 eV, and its least direct gap is 2.22 eV. Here k is in the reciprocal axes of the conventional cell."]}, "run_times": {"this_calculation": ["CAM-B3LYP single point (6 atoms, 4×4×4 k-mesh): 25 s on 16 vCPUs (AMD EPYC).", "The DFT code, double-range-separated hybrid single point with band energies (6 atoms, 4×4×4 k-mesh, bands at 2 k-points): 16 s on 16 vCPUs (AMD EPYC).", "Together these used 11 vCPU-minutes."]}}